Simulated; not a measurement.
{"property": "binding of a point defect to a dislocation", "host": "InP", "host_structure": "zinc-blende", "dislocation": "30° Shockley partial", "burgers_vector": "1/6⟨112⟩, 2.41 Å long", "line": "⟨110⟩", "glide_plane": "{111}", "core": "P core", "form": "glide set, with its core atoms paired along the line", "defect": "As in place of P", "series": ["Substitutes for P, and its vacancy, at the 30° Shockley partial (P core) in InP, by defect", "As in place of P at the dislocations of InP, by dislocation"], "definition": "The defect's energy in the perfect crystal less that at its best place found at the core, each over the same cell without it, so that a positive value means attraction. The defect is defined by the atoms added and removed, and may take any shape. The main value has the Fermi level at the middle of each method's own gap, and on each side the charge that HSE06 makes stable there, among those found. The cores' own bands keep their filling.", "cell": "A periodic cell of 576 atoms, 16.7 Å long along the line, has two straight dislocations of opposite sign, joined by a ribbon of intrinsic stacking fault. Each lies 20 Å from the nearest other, and the cell was strained to cancel its mean stress, except along the line. The two cores are chemically unlike, and can carry opposite charges, which shifts each one's electrostatic potential. One dislocation takes the defect.", "method": "Plane-wave PAW DFT in our DFT code, at 0 K, with no vibrations or spin–orbit coupling. Every run has a cutoff of 330 eV (the middle of its fade, and below the program's default for many elements) and Gaussian smearing of 0.01 eV. r²SCAN relaxed the structures, at its own lattice. The values in HSE06 and a dielectric-dependent r²SCAN hybrid (10.3% exact exchange, which is 1/ε∞ in r²SCAN) are single points on those. Each supercell's energy follows our DFT code's search for lower electronic states, magnetic ones included. The reference is a perfect supercell of 576 atoms with the same length along the line. Forces are under 0.02 eV/Å, at the k-point (¼, ¼, ¼). Charged cells have Kumagai and Oba's correction, with r²SCAN's static permittivity (a mean of 12.7), and the two cells are aligned by the potential at the atoms farthest from the cores. A charge counts only where our own test finds its carriers bound to the defect, and not spread through the cell or along a core. A carrier that only a hybrid's own relaxation would trap is missed.", "search": "At the core the learned potential PET-MAD made 64 relaxations, from unlike sites and from random leaps. At each charge of the main search another learned potential relaxed 44 starts. DFT relaxed 15 structures: the lowest of those and some sites picked for their strain or bonding, and at other charges its own lowest and some with a bond opened. The perfect crystal was searched likewise, with 3 in DFT.", "known_errors": "This kind of calculation missed its small check against measurements. In Si, r²SCAN binds neutral O 44% and neutral B 90% more strongly than measured, and neutral Au 53% more weakly, though measurements average over sites. A weaker check of sites, mostly against images of nitride alloys, passed with 9 of 10: in eight cases in GaN, AlN and diamond (four from one experiment) r²SCAN puts the solute on the observed side of the core, as its size alone would, and in GaN it picks the dislocation that gathers more Al, but not the one that gathers more Mg. Binding energies in other hosts, and the charge levels, are unchecked. In 15 repeats, a cell with 1.8 times the atoms changed r²SCAN's binding by 0.025 eV (3%) on average, and by up to 0.08 eV (20%) for a charged dopant in GaAs. In 5, a longer line changed it by 0.016 eV (1%) on average. In 29 random cases, two searches from different seeds, one twice as wide and neither with exchanges of atoms, gave main values within 0.05 eV in 25. For a vacancy and an interstitial in SiC they differed by 0.6 and 0.7 eV (19 and 66%). In 6 cases the energy at some charge differed by over 0.1 eV, so the other charges and the levels are less sure. On 67 bindings in 14 semiconductors, r²SCAN in VASP differed by 0.024 eV (2%) on average, and at most by 0.18 eV (43%), for Cu in InP. That leaves out five in which VASP ended in another spin state, and those in which it gave no value. In 58 tests of r²SCAN, PBEsol and RPBE on small cells, these settings gave forces within 0.5% of those at 600 eV with the default cores.", "charge": {"at_the_core": 0, "in_the_perfect_crystal": 0}, "binding_energy_eV": {"r²SCAN": 0.09, "HSE06": 0.09, "dielectric-dependent r²SCAN hybrid": 0.09}, "agreement": "All find attraction. They span 0.00 eV, or 0% of their mean size.", "by_charge": {"+2": {"r²SCAN at the core": "changes the other dislocation's bonds, probably by passing carriers to it", "r²SCAN in the perfect crystal": "leaves holes in a band"}, "0": {"r²SCAN at the core": "4 In at 2.65–2.67 Å, 0.0 μB", "r²SCAN in the perfect crystal": "4 In at 2.62 Å, 0.0 μB", "binding_eV": {"r²SCAN": 0.09, "HSE06": 0.09}}, "−2": {"r²SCAN at the core": "3 In at 2.57–2.61 Å, 0.0 μB, but not stable while the clean core is neutral, so the core itself may hold these carriers", "r²SCAN in the perfect crystal": "leaves electrons in a band"}}, "charge_levels": {"about": "Transitions between the charges that count, in eV above the perfect crystal's valence edge, so with no shallow, hydrogen-like ones. HSE06 has only the charges that r²SCAN makes stable in or near its gap, at the core or in the crystal. The core's are given only within the window in which the clean core stays neutral, as judged by the clean array's bands and by opening a bond to trap two carriers.", "r²SCAN": {"crystal's_gap": 1.03, "in_the_perfect_crystal": "none found", "window": [0.49, 0.99], "at_the_core": "none found", "binding_eV_with_the_Fermi_level_at_the_window's_ends": [0.09, 0.11]}, "HSE06": {"crystal's_gap": 1.36, "in_the_perfect_crystal": "none found", "window": [0.55, 1.29], "at_the_core": "none found", "binding_eV_with_the_Fermi_level_at_the_window's_ends": [0.09, 0.1]}}, "by_place": {"about": "r²SCAN's binding at each unlike place that it relaxed, with the charge 0 there and in the perfect crystal. It leaves out 1 where the defect didn't hold that charge or the other dislocation changed, which may be lower.", "columns": ["x from the core's middle (Å)", "y", "the clean site's volume (% over the crystal's)", "nearest atoms", "binding (eV)"], "rows": [[-2.0, 3.0, 5.9, "4 In at 2.65–2.67 Å", 0.09], [-3.4, -0.4, 5.1, "4 In at 2.64–2.66 Å", 0.08], [10.1, 9.9, 0.0, "4 In at 2.62 Å", 0.0, "between the dislocations"], [-0.2, -0.5, -3.5, "1 P + 3 In at 2.37–2.73 Å", 0.0], [1.1, -4.0, -5.0, "4 In at 2.58–2.61 Å", -0.09]]}, "structures_in_r²SCAN": {"about": "Of the main states. Atoms are given in Å from the guest, with z along the line, and at the core y normal to {111}. The crystal's nearest neighbours are 2.56 Å apart. A Löwdin charge depends on its basis, and suits only a comparison of the two places.", "clean_core": {"period_ang": 8.35, "in_8.35_ang_of_line": {"rings_of_3_4_5_or_7_atoms": {"5": 3}, "atoms_without_their_four_usual_neighbours": {"P bonded to 3 In and 1 P": 2}}, "shortest_and_longest_bonds_ang": {"In–P": [2.51, 2.68], "P–P": [2.24, 2.24]}, "least_and_greatest_bond_angle_deg": [89, 127]}, "at_the_core": {"ang_from_the_core's_middle": 3.7, "side": "away from the extra half-plane (stretched)", "clean_site's_Voronoi_volume_percent_over_the_crystal's": 5.9, "clean_site's_neighbours": {"In": 4}, "electron's_potential_energy_at_the_clean_site_over_the_far_atoms'_eV": -0.2, "nearest_atoms": "4 In at 2.65–2.67 Å", "ang_off_its_site": 0.02, "host_atoms_that_moved_over_0.3_bonds": 0, "Lowdin_charge_e": -0.28, "moment_added_to_the_cell_muB": 0.0, "atoms": ["As 0.00 0.00 0.00", "In -0.33 -2.56 -0.59", "In -1.29 0.91 2.13", "In -1.31 0.92 -2.12", "In 2.51 0.82 0.38", "P -1.42 -3.39 1.62", "P 3.76 -0.01 -1.67", "P -0.06 0.03 -4.17", "P -1.23 3.47 -1.97", "P 2.45 3.40 0.35", "P -0.06 0.03 4.21", "P -3.72 0.05 2.04", "P -1.22 3.47 2.21", "P -3.75 0.07 -2.15", "P 1.83 -3.58 -1.76", "P 3.72 -0.04 2.56", "In 2.41 0.82 -3.79", "P -1.76 -3.39 -2.53", "In -0.47 -2.48 3.84"]}, "in_the_perfect_crystal": {"nearest_atoms": "4 In at 2.62 Å", "ang_off_its_site": 0.0, "host_atoms_that_moved_over_0.3_bonds": 0, "Lowdin_charge_e": -0.26, "moment_added_to_the_cell_muB": 0.0, "relaxation_volume_from_the_cell's_pressure_ang3": 5.1, "atoms": ["As 0.00 0.00 0.00", "In -1.24 0.87 -2.14", "In -1.24 0.87 2.14", "In 0.00 -2.62 0.00", "In 2.47 0.88 0.00", "P 0.00 0.00 4.19", "P 0.00 0.00 -4.19", "P 3.63 0.00 2.10", "P 1.21 -3.43 2.10", "P 3.63 0.00 -2.10", "P 1.21 -3.43 -2.10", "P 2.42 3.43 0.00", "P -1.21 3.43 2.10", "P -2.43 -3.42 0.00", "P -1.21 3.43 -2.10", "P -3.64 0.00 2.10", "P -3.64 0.00 -2.10"]}}, "run_times": ["r²SCAN relaxation of the host alone in the dipole's cell, with a search for lower electronic states, in our DFT code (576 atoms): 53 s on one H100.", "a search of a defect's sites and shapes, with the learned potential PET-MAD, 2 runs (576 atoms): 172 to 190 s each on 16 vCPUs (AMD EPYC).", "r²SCAN relaxation of the defect in the dipole's cell, with a search for lower electronic states, in our DFT code, 15 runs (576 atoms): 53 to 404 s each on one H100.", "relaxations with a learned potential, and not DFT, 6 runs (576 atoms): 4 to 6 s each on one shared H100.", "HSE06 single point of the defect in the dipole's cell, with a search for lower electronic states, in our DFT code, 2 runs (576 atoms): 145 s each on one H100.", "HSE06 single point of the host alone in the dipole's cell, with a search for lower electronic states, in our DFT code (576 atoms): 116 s on one H100.", "r²SCAN relaxation of carriers that the clean core traps, in the dipole's cell, with a search for lower electronic states, in our DFT code, 2 runs (576 atoms): 64 to 370 s each on one H200.", "HSE06 single point of carriers that the clean core traps, in the dipole's cell, with a search for lower electronic states, in our DFT code (576 atoms): 123 s on one H100.", "dielectric-dependent r²SCAN hybrid single point of the defect in the dipole's cell, with a search for lower electronic states, in our DFT code (576 atoms): 181 s on one H100.", "dielectric-dependent r²SCAN hybrid single point of the host alone in the dipole's cell, with a search for lower electronic states, in our DFT code (576 atoms): 146 s on one H200.", "r²SCAN relaxation of the host alone in the perfect supercell, with a search for lower electronic states, in our DFT code (576 atoms): 46 s on one H100.", "r²SCAN relaxation of the defect in the perfect supercell, with a search for lower electronic states, in our DFT code, 3 runs (576 atoms): 51 to 70 s each on one H200.", "HSE06 single point of the defect in the perfect supercell, with a search for lower electronic states, in our DFT code (576 atoms): 125 s on one H200.", "HSE06 single point of the host alone in the perfect supercell, with a search for lower electronic states, in our DFT code (576 atoms): 111 s on one H200.", "dielectric-dependent r²SCAN hybrid single point of the defect in the perfect supercell, with a search for lower electronic states, in our DFT code (576 atoms): 171 s on one H200.", "dielectric-dependent r²SCAN hybrid single point of the host alone in the perfect supercell, with a search for lower electronic states, in our DFT code (576 atoms): 148 s on one H200."]}